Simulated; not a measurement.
{"step": "Si–Si + H₂O → Si–OH + H–Si", "site": "a vacancy of O", "place": "3.0 Å into the amorphous SiO₂ from interface 1, the metal face, (0001), of Al₀.₂₅Ga₀.₇₅N under SiO₂", "stack": "SiO₂ on the polar faces of Al₀.₂₅Ga₀.₇₅N", "series": ["the reactions of one O vacancy (at O263, a vacancy of O) in a stack of SiO₂ on the polar faces of Al₀.₂₅Ga₀.₇₅N, by the reagent", "the step Si–Si + H₂O → Si–OH + H–Si, at the O vacancy of amorphous SiO₂ in a stack of SiO₂ on the polar faces of Al₀.₂₅Ga₀.₇₅N, by its depth at interface 1, the metal face, (0001), of Al₀.₂₅Ga₀.₇₅N under SiO₂"], "model": "The clean cell has 266 atoms and is 11.5 × 11.5 Å in the plane. It repeats 12 Å of Al₀.₂₅Ga₀.₇₅N and 13 Å of amorphous SiO₂, with no vacuum. In the plane the Al₀.₂₅Ga₀.₇₅N has r²SCAN's lattice constant of GaN (a = 3.184 Å). About a quarter of each plane's cations are Al, at random, but its band edges are an ordered alloy's. The film is one small, fully bonded network of about 2.3 g/cm³, which stands in for the glass. Interface 1 has nine Ga–O and three Al–O bonds to the film. Interface 2 has seven N–Si and four N–Ga bonds to the film, with four Ga atoms in the film beside it. Both faces' bonding was chosen by counting electrons, to fill every bond and to offset the crystal's polarisation. The cell has one threefold Al atom and three threefold O atoms. The cell began with the bonds of a model of SiO₂ on the polar faces of GaN. That is one of 48 networks that were annealed by switching bonds under a model of springs, with six H atoms on chosen sorts of site. The learned potential PET-MAD relaxed the lowest, and r²SCAN chose among eight for a low energy, a clean gap, a small field in the channel and a usual density. The cell was aged until 47 anneals and pushes with PET-MAD proposed nothing that r²SCAN put 0.01 eV lower. r²SCAN then relaxed its atoms and its period. A real interface has many local structures, and this is only one.", "method": "Plane-wave PAW DFT in our DFT code, with waves that fade out about a cutoff of 510 eV and end at 561, the one k-point (¼, ¼, ¼) and 0.01 eV of Gaussian smearing. A model of springs sketched routes for this step, with its possible partners and the sides from which they meet. A learned potential followed those, and proposed 4 routes. The meta-GGA r²SCAN took a single point at each one's top, and relaxed the ends of each, with all atoms free in a fixed lattice. It ran a climbing-image nudged elastic band of five inner images on 2 of them, and the one with about the lowest top is given, with a preference for the named bonds and for low ends. The screened hybrid HSE06 then relaxed that route's ends and band again. The values in the double range-separated hybrid HISS are single points on HSE06's structures. The values in r²SCAN+rVV10 and the GGA RPBE are single points on r²SCAN's structures. The periodic images of each stage's fitted dipole are removed by this study's own model of layered dielectrics. Every functional's start, top and end were solved with a search for lower electronic states. This is one step at one site of one model, and another mechanism can be lower. The energies have no vibrations, tunnelling or temperature.", "known_errors": "Against 10 measured activation energies of H₂'s reaction with dangling bonds and of the H's loss, with zero-point terms, HSE06 was 0.35 eV off on average (16% of their size). That missed our marks, but beat predicting no change between like cases. The others' mean misses were: HISS 0.36 eV (17%), r²SCAN 0.39 eV (18%). At the Si and Ge of a channel, its barriers counted from H₂ in the gas were on average 0.33 eV too low (21%), and its energies to free an H atom 0.48 eV too high (18%). Some of the measured barriers count from H₂ dissolved in the oxide, which could move that first error by 0.1 eV (6%) either way. Those are all in Si, SiGe, SiC or SiO₂, and no other material's, passivant's or step's energy was checked. In 162 cases drawn at random, a wider search from another seed found a top over 0.1 eV lower in r²SCAN for 11, by up to 1.05 eV (65% of its barrier). In 124 cases, VASP's r²SCAN barrier on the same structures differed by 0.01 eV on average (0.9%). A site alone was relaxed once from the clean stack's structure, with no search for lower forms. ", "notes": ["In HSE06 the molecule starts bonded to Ga137, 1.25 eV under the separated parts, so the barrier from the start includes freeing it from there.", "In HSE06 and r²SCAN an atom over 5 Å away moves by over 0.4 Å between the ends, so the energies may include a change in the stack itself.", "In HSE06 the path passes a well of at least 0.36 eV, so it is more than one step, and only one of its tops was climbed."], "conventions": "The reaction energy is the end's less the start's. Each is this route's own local minimum, with the reactants or the products side by side, and their lowest form can lie well under it. Atoms keep their numbers in the clean stack, but for added ones and the site's own H, which follow those, and z runs across the layers. Each near atom is given in one periodic image, so a bond may cross the cell's edge. An IAO charge is an atom's charge in our DFT code's intrinsic atomic orbitals.", "bonds_in_HSE06": {"broken": ["Ga137–O267", "Si178–Si181", "O267–H269"], "formed": ["Ga137–O151", "Si178–O267", "Si181–H269"]}, "barrier_eV": {"HSE06": 3.48, "HISS": 3.71, "r²SCAN": 3.4, "r²SCAN+rVV10": 3.39, "RPBE": 3.05}, "reverse_barrier_eV": {"HSE06": 2.8, "HISS": 3.01, "r²SCAN": 2.81, "r²SCAN+rVV10": 2.77, "RPBE": 2.53}, "reaction_energy_eV": {"HSE06": 0.69, "HISS": 0.7, "r²SCAN": 0.59, "r²SCAN+rVV10": 0.62, "RPBE": 0.52}, "eV over the neutral site alone and H₂O in the gas": {"start": {"HSE06": -1.25, "HISS": -1.42, "r²SCAN": -1.46, "r²SCAN+rVV10": -1.68, "RPBE": -0.59}, "top": {"HSE06": 2.23, "HISS": 2.29, "r²SCAN": 1.94, "r²SCAN+rVV10": 1.71, "RPBE": 2.47}, "end": {"HSE06": -0.57, "HISS": -0.72, "r²SCAN": -0.87, "r²SCAN+rVV10": -1.06, "RPBE": -0.07}}, "agreement_of_the_functionals": {"spread_of_the_barrier": "0.66 eV, or 19% of HSE06's barrier", "all_give_the_reaction_energy_one_sign": true}, "paths": {"HSE06": {"distance_along_it_angstrom": [0.0, 2.33, 4.52, 6.71, 9.01, 12.55, 16.53], "uncorrected_energy_eV": [0.0, 0.32, 0.36, 0.15, 0.0, 3.49, 0.69], "lengths_angstrom": {"Ga137–O151": [2.61, 2.68, 2.73, 2.51, 2.59, 2.58, 2.26], "Ga137–O267": [1.98, 1.99, 1.95, 2.01, 1.98, 3.82, 4.48], "Si178–Si181": [2.39, 2.38, 2.39, 2.38, 2.39, 2.74, 3.42], "Si178–O267": [3.62, 3.39, 3.31, 3.45, 3.61, 1.87, 1.63], "Si181–H269": [3.91, 4.52, 3.35, 4.73, 3.89, 1.77, 1.46], "O267–H269": [0.99, 0.98, 1.0, 1.0, 0.99, 1.24, 2.31]}}, "r²SCAN": {"distance_along_it_angstrom": [0.0, 1.79, 3.97, 6.5, 9.2, 11.53, 15.99], "uncorrected_energy_eV": [0.0, 0.44, 0.41, 0.34, 1.42, 3.4, 0.59], "lengths_angstrom": {"Ga137–O151": [2.59, 2.71, 2.72, 2.65, 2.26, 2.32, 2.22], "Ga137–O267": [1.98, 2.01, 2.0, 1.98, 3.69, 3.86, 4.48], "Si178–Si181": [2.38, 2.38, 2.39, 2.38, 2.37, 2.73, 3.43], "Si178–O267": [3.59, 3.34, 3.39, 3.33, 2.84, 1.88, 1.63], "Si181–H269": [3.91, 2.86, 4.09, 3.45, 3.29, 1.78, 1.46], "O267–H269": [0.99, 0.97, 0.98, 0.99, 0.96, 1.28, 2.32]}}}, "hydrogen's_vibrations_in_r²SCAN": {"moving_atoms_with_all_others_held": ["H269"], "harmonic_modes_per_cm": {"start": [738, 1312, 3119], "top": ["1241i", 1054, 1744], "end": [783, 1133, 2279]}, "zero_point_energy_to_add_eV": {"barrier": {"H": -0.147, "D": -0.104}, "reverse_barrier": {"H": -0.087, "D": -0.061}, "reaction_energy": {"H": -0.06, "D": -0.043}}}, "rates": {"about": "Estimates as (kT/h) exp(−barrier/kT), with any zero-point term above, and with no entropy or tunnelling. They are for atoms that already lie as at that end, so the supply of a reactant isn't in them. A barrier under 0.15 eV has none, nor has a path with no top between its ends, or an end that is held or that lies over a dip. The isotope ratio is from the harmonic partition functions of the modes above. An error of 0.1 eV is a factor of 18 at 125 °C, and of 6 at 400 °C.", "forward at 125 °C": {"log10_per_second": {"HSE06": -29.3, "HISS": -32.2, "r²SCAN": -28.3, "r²SCAN+rVV10": -28.1, "RPBE": -23.8}, "spread_in_decades": 8.4, "rate_over_that_with_D_for_every_moving_H": 3.7}, "forward at 400 °C": {"log10_per_second": {"HSE06": -11.8, "HISS": -13.5, "r²SCAN": -11.2, "r²SCAN+rVV10": -11.1, "RPBE": -8.6}, "spread_in_decades": 4.9, "rate_over_that_with_D_for_every_moving_H": 2.3}, "reverse at 125 °C": {"log10_per_second": {"HSE06": -21.4, "HISS": -24.1, "r²SCAN": -21.5, "r²SCAN+rVV10": -21.0, "RPBE": -18.0}, "spread_in_decades": 6.1, "rate_over_that_with_D_for_every_moving_H": 2.2}, "reverse at 400 °C": {"log10_per_second": {"HSE06": -7.2, "HISS": -8.7, "r²SCAN": -7.2, "r²SCAN+rVV10": -6.9, "RPBE": -5.1}, "spread_in_decades": 3.6, "rate_over_that_with_D_for_every_moving_H": 1.7}}, "electrons_in_HSE06": {"gap of Al₀.₂₅Ga₀.₇₅N, eV": 3.72, "start": {"iao_charges": {"O267": -0.65, "H268": 0.4, "H269": 0.4, "Si178": 1.39, "Si181": 1.39}, "localised orbitals over the valence edge of Al₀.₂₅Ga₀.₇₅N": [{"eV": 0.16, "spin": "both", "filling": 1.0, "largest_shares": {"Si181": 0.23, "Si178": 0.22, "O154": 0.12, "O265": 0.07}}]}, "top": {"iao_charges": {"O267": -0.78, "H268": 0.39, "H269": 0.18, "Si178": 1.59, "Si181": 1.41}, "localised orbitals over the valence edge of Al₀.₂₅Ga₀.₇₅N": [{"eV": 0.6, "spin": "both", "filling": 1.0, "largest_shares": {"H269": 0.21, "O267": 0.16, "Si181": 0.15, "Si178": 0.08}}]}, "end": {"iao_charges": {"O267": -0.84, "H268": 0.41, "H269": -0.21, "Si178": 1.8, "Si181": 1.59}, "localised orbitals over the valence edge of Al₀.₂₅Ga₀.₇₅N": [{"eV": -0.56, "spin": "both", "filling": 1.0, "largest_shares": {"H269": 0.17, "O265": 0.1, "O267": 0.07, "O261": 0.05}}]}}, "ends_in_HSE06": {"start": [{"atom": "O267", "bonds_angstrom": {"H269": 0.986, "H268": 0.994, "Ga137": 1.978}, "bond_angles_degrees": [107.9, 117.7, 119.3]}, {"atom": "H268", "bonds_angstrom": {"O267": 0.994}}, {"atom": "H269", "bonds_angstrom": {"O267": 0.986}}, {"atom": "Si178", "bonds_angstrom": {"O219": 1.609, "O154": 1.633, "O223": 1.665, "Si181": 2.387}, "bond_angles_degrees": [100.9, 105.9, 109.5, 111.6, 111.7, 116.7]}, {"atom": "Si181", "bonds_angstrom": {"O264": 1.621, "O245": 1.633, "O265": 1.66, "Si178": 2.387}, "bond_angles_degrees": [96.3, 106.9, 108.3, 109.7, 117.4, 117.4]}], "end": [{"atom": "O267", "bonds_angstrom": {"H268": 0.962, "Si178": 1.632}, "bond_angles_degrees": [115.9]}, {"atom": "H268", "bonds_angstrom": {"O267": 0.962}}, {"atom": "H269", "bonds_angstrom": {"Si181": 1.46}}, {"atom": "Si178", "bonds_angstrom": {"O219": 1.605, "O267": 1.632, "O154": 1.639, "O223": 1.645}, "bond_angles_degrees": [99.9, 102.5, 104.7, 106.1, 121.4, 123.7]}, {"atom": "Si181", "bonds_angstrom": {"H269": 1.46, "O245": 1.622, "O264": 1.623, "O265": 1.669}, "bond_angles_degrees": [98.0, 108.9, 109.1, 111.2, 111.3, 117.9]}]}, "near_atoms_in_HSE06_angstrom": {"start": {"H269": [-1.09, 2.0, -0.89], "O267": [-1.38, 1.3, -1.52], "Si178": [-0.28, -1.75, 0.07], "Si181": [1.45, -0.35, 0.93], "H268": [-2.36, 1.2, -1.44], "O245": [1.35, 1.25, 0.62], "O154": [-0.4, -1.62, -1.55], "O264": [1.11, -0.58, 2.5], "O223": [-1.67, -1.52, 0.95], "Si191": [1.16, 2.62, -0.2], "O219": [0.02, -3.3, 0.37], "O261": [2.66, 0.19, -1.62], "O265": [3.02, -0.8, 0.63], "O151": [1.12, 2.49, -1.79], "O266": [-0.37, 3.09, 0.21], "Al144": [0.21, -1.81, -3.18], "Ga137": [-0.6, 1.27, -3.34], "Si204": [3.68, -0.77, -0.86], "Si203": [-2.63, -1.72, 2.25], "O224": [-2.27, -0.56, 3.34], "Si190": [1.26, -0.1, 4.03], "O234": [0.38, 1.25, 4.27], "O153": [-3.99, 1.23, -1.81], "Si198": [-1.39, 4.15, 0.92], "O241": [3.78, -2.24, -1.49], "N121": [-2.37, 0.7, -4.06], "Si197": [0.62, -4.78, 0.21], "H156": [-1.49, 4.2, -1.72], "O226": [-2.9, 3.58, 0.75], "O231": [2.8, 0.3, 4.19], "O229": [1.26, -4.97, -1.26], "Al136": [-3.75, 1.87, -3.46], "Si193": [-2.46, -0.04, 4.87], "O252": [-2.03, 1.51, 5.09], "Si185": [-5.4, 1.39, -0.97], "O211": [4.96, -0.46, 2.7]}, "top, those over 0.1 Å from the start": {"H269": [0.0, 0.0, 0.0], "O267": [-1.23, 0.12, -0.01], "Si178": [-0.61, -1.64, -0.03], "Si181": [1.5, -0.18, 0.92], "H268": [-1.86, 0.47, -0.66], "O245": [1.46, 1.44, 0.71], "O154": [-0.65, -1.65, -1.69], "O223": [-1.82, -2.03, 1.02], "Si191": [1.11, 2.73, -0.21], "O219": [0.24, -3.03, 0.19], "O151": [1.0, 2.45, -1.8], "O266": [-0.33, 3.31, 0.25], "Ga137": [-0.46, 1.27, -3.57], "Si203": [-2.74, -1.91, 2.33], "O224": [-2.26, -0.71, 3.34], "Si198": [-1.42, 4.32, 0.89], "N121": [-2.27, 0.7, -3.98], "Si197": [0.6, -4.6, 0.19], "H156": [-1.43, 4.11, -1.71], "O226": [-2.93, 3.73, 0.72], "O252": [-2.07, 1.45, 5.01]}, "end, those over 0.1 Å from the start": {"H269": [1.48, -1.28, -0.01], "O267": [-0.56, -0.45, 0.68], "Si178": [-0.92, -1.9, 0.02], "Si181": [1.94, -0.25, 0.91], "H268": [-1.04, -0.22, 1.48], "O245": [1.5, 1.28, 0.61], "O154": [-0.69, -1.7, -1.59], "O264": [1.56, -0.61, 2.45], "O223": [-2.38, -2.17, 0.71], "Si191": [1.06, 2.56, -0.25], "O219": [-0.1, -3.22, 0.42], "O261": [2.86, 0.32, -1.64], "O265": [3.58, -0.4, 0.64], "O151": [0.93, 2.34, -1.88], "Ga137": [-0.39, 1.36, -3.43], "Si204": [3.92, -0.63, -0.92], "Si203": [-3.04, -2.04, 2.19], "O224": [-2.33, -0.81, 3.07], "Si190": [1.3, -0.19, 3.98], "O234": [0.28, 1.08, 4.06], "O153": [-3.85, 1.43, -1.78], "O241": [3.89, -2.13, -1.48], "N121": [-2.21, 0.78, -3.97], "Si197": [0.52, -4.71, 0.24], "H156": [-1.39, 4.18, -1.73], "O231": [2.71, 0.34, 4.54], "O229": [1.18, -4.84, -1.22], "Al136": [-3.63, 1.96, -3.41], "Si193": [-2.52, -0.24, 4.61], "O252": [-2.12, 1.31, 4.83], "Si185": [-5.27, 1.51, -1.02], "O211": [4.66, -0.56, 2.93]}}, "other_routes_in_r²SCAN": ["Its top lies 1.71 eV under the given one's, and in it Si178–H269 also forms and Si178–O267 doesn't change as named."], "run_times": ["r²SCAN relaxation in our DFT code (266 atoms): 43 s on 16 vCPUs (AMD EPYC).", "r²SCAN single point with a search for lower states in our DFT code, 5 runs (265 to 268 atoms): 146 to 287 s each on 16 vCPUs (AMD EPYC, AMD EPYC 9755, Intel Xeon 6975P-C).", "sketches of the reaction's routes from a model of springs: 6 s on 2 vCPUs (AMD EPYC).", "searches for saddles and their ends with a learned potential, and not DFT (268 atoms): 155 s on one shared H100.", "r²SCAN single point in our DFT code, 4 runs (268 atoms): 63 to 142 s each on 16 vCPUs (Intel Xeon).", "r²SCAN relaxation of a reaction's end in our DFT code, 9 runs (265 to 268 atoms): 106 to 390 s each on 16 vCPUs (AMD EPYC, AMD EPYC 9755, Intel Xeon).", "r²SCAN elastic band in our DFT code, 2 runs (268 atoms): 1,102 to 2,173 s each on 16 vCPUs (AMD EPYC, Intel Xeon 6975P-C).", "HSE06 relaxation in our DFT code (266 atoms): 25 s on one H100.", "HSE06 single point with a search for lower states in our DFT code (266 atoms): 35 s on one H200.", "HSE06 relaxation of a reaction's end in our DFT code, 3 runs (265 to 268 atoms): 460 to 845 s each on 16 vCPUs (AMD EPYC, Intel Xeon).", "HSE06 elastic band in our DFT code (268 atoms): 4,581 s on 32 vCPUs (AMD EPYC).", "HSE06 single point with a search for lower states in our DFT code, 3 runs (268 atoms): 37 to 38 s each on one H100.", "HSE06 single point with a search for lower states in our DFT code (265 atoms): 741 s on 32 vCPUs (AMD EPYC).", "HISS single point with a search for lower states in our DFT code, 4 runs (266 to 268 atoms): 53 to 73 s each on one H100.", "HISS single point with a search for lower states in our DFT code (265 atoms): 881 s on 32 vCPUs (AMD EPYC).", "RPBE single point with a search for lower states in our DFT code, 5 runs (265 to 268 atoms): 102 to 161 s each on 16 vCPUs (AMD EPYC, AMD EPYC 9755, Intel Xeon 6975P-C).", "r²SCAN+rVV10 single point with a search for lower states in our DFT code, 5 runs (265 to 268 atoms): 97 to 186 s each on 16 vCPUs (AMD EPYC, Intel Xeon 6975P-C).", "r²SCAN displacements of hydrogen in our DFT code, 3 runs (268 atoms): 228 to 314 s each on 16 vCPUs (AMD EPYC, Intel Xeon 6975P-C)."]}